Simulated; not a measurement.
{"formula": "Ba3Al2N4", "space_group": "C2/c", "property": "lattice thermal conductivity", "of": {"temperature_K": 300}, "method": {"name": "the phonons' Boltzmann equation with three-phonon, four-phonon and isotope scattering, and wave-like tunnelling between branches, on forces from r²SCAN", "program": "The DFT code, phono3py 4.13 and FourPhonon 1.3, with our own scripts for the force constants", "known_error": "In our test of r²SCAN near 300 K on 44 crystals that are bonded in three dimensions, it lay typically 13% above single crystals' measured values and 50% above polycrystals', and one in ten was off by a factor of 2."}, "notes": ["The crystal is taken as perfectly ordered, and any mixing of its elements on one kind of site, as in a solid solution, would usually lower the conductivity, and greatly if their masses differ widely.", "The conductivity is a mean over directions, for the perfect lattice as it is at 0 K, whether or not that survives to this temperature.", "The force constants were fitted to the forces in 78 randomly displaced supercells, with Born charges found by perturbation theory with r²SCAN.", "The strongest bonds set the cubic forces' share, which says little of a loosely held atom.", "The carriers' medians are weighted by the heat that each mode carries, and that of the free path needn't be the product of the other two. These medians follow whichever modes still carry the heat, so more scattering can raise them.", "Branches are counted from the lowest at each wavevector.", "The phonons' mesh has 450 wavevectors, and a listed mode's share of the heat is that of all its equivalent wavevectors together. The modes nearest Γ also stand for the longer waves that the mesh misses, so their shares, and those of the lowest frequencies, depend on the mesh. The four-phonon rates are sampled at random, so the lifetime and share of a mode that is scattered mostly that way can be far off.", "Tunnelling between branches is in the conductivity, and is left out of the shares of the heat and of the medians.", "An element's sites are numbered in the order in which the structure lists them.", "Wavevectors q are in the reciprocal axes of the conventional cell.", "The remaining notes are on the crystal's structure and ground state.", "The gap in r²SCAN is typically 20 to 30% too narrow, by our tests."], "caution": "The crystal's structure or ground state is in some doubt; see the notes after the results.", "structure": {"cell": {"a": 11.891, "b": 8.98, "c": 5.905, "beta": 93.45}, "sites": [["Ba", "4e", 0, 0.1007, 0.25], ["Ba", "8f", 0.1244, 0.3622, 0.5726], ["Al", "8f", 0.2138, 0.1181, 0.9362], ["N", "8f", 0.1352, 0.2977, 0.0196], ["N", "8f", 0.1871, 0.0514, 0.629]], "relaxed_in": "r²SCAN", "starting_structure": "a guess, made by putting other elements into a known structure and scaling its cell"}, "values": {"conductivity_W_per_m_K": 2.1, "conductivity_by_axis_W_per_m_K": {"a": 1.6, "b": 2.2, "c": 2.5}, "isotopically_pure_conductivity_W_per_m_K": 2.1, "conductivity_in_100_nm_grains_W_per_m_K": 1.8, "conductivity_by_axis_within_one_100_nm_grain_W_per_m_K": {"a": 1.4, "b": 2.0, "c": 2.1}, "frequency_below_which_heat_is_carried_in_100_nm_grains_cm-1": {"50%": 84, "90%": 410}, "percent_of_heat_by_the_lowest_three_branches_in_100_nm_grains": 27, "lattice_thermal_diffusivity_mm2_per_s": 1.1, "isochoric_heat_capacity_MJ_per_m3_K": 1.9, "heat_carriers": {"median_free_path_nm": 4.1, "median_speed_km_per_s": 2.0, "median_lifetime_ps": 3.7, "percent_of_heat_capacity_that_carries_half_the_heat": 5.8}, "frequency_below_which_heat_is_carried_cm-1": {"50%": 66, "90%": 387}, "percent_of_heat_by_frequency_cm-1": {"0 to 50": 39, "50 to 100": 22, "100 to 150": 7, "150 to 200": 4, "200 to 250": 4, "250 to 300": 4, "300 to 350": 6, "350 to 400": 4, "400 to 450": 2, "450 to 500": 3, "over 500": 4}, "percent_of_heat_by_branch": {"1": 12, "2": 13, "3": 12, "4": 5, "5": 5, "6": 3, "7 to 54": 49}, "modes_that_carry_the_most_heat": [{"branch": 3, "at": "q = (1/5, 0, 0)", "equivalent_wavevectors": 2, "frequency_cm-1": 26, "speed_km_per_s": 4.7, "lifetime_ps": 25, "percent_of_heat": 2.8}, {"branch": 3, "at": "q = (0, 1/5, 0)", "equivalent_wavevectors": 2, "frequency_cm-1": 36, "speed_km_per_s": 4.5, "lifetime_ps": 16, "percent_of_heat": 2.4}, {"branch": 3, "at": "q = (0, 0, 1/9)", "equivalent_wavevectors": 2, "frequency_cm-1": 29, "speed_km_per_s": 4.1, "lifetime_ps": 22, "percent_of_heat": 2.2}, {"branch": 2, "at": "q = (0, 0, 1/9)", "equivalent_wavevectors": 2, "frequency_cm-1": 20, "speed_km_per_s": 3.1, "lifetime_ps": 37, "percent_of_heat": 2.1}, {"branch": 1, "at": "q = (1/5, 0, 0)", "equivalent_wavevectors": 2, "frequency_cm-1": 14, "speed_km_per_s": 2.9, "lifetime_ps": 39, "percent_of_heat": 1.7}, {"branch": 2, "at": "q = (0, 1/5, 1/9)", "equivalent_wavevectors": 4, "frequency_cm-1": 26, "speed_km_per_s": 2.9, "lifetime_ps": 17, "percent_of_heat": 1.6}, {"branch": 1, "at": "q = (0, 0, 1/9)", "equivalent_wavevectors": 2, "frequency_cm-1": 17, "speed_km_per_s": 3.0, "lifetime_ps": 28, "percent_of_heat": 1.5}, {"branch": 1, "at": "q = (1/5, 1/5, 0)", "equivalent_wavevectors": 4, "frequency_cm-1": 21, "speed_km_per_s": 2.3, "lifetime_ps": 21, "percent_of_heat": 1.3}], "heat_capacity_weighted_anharmonic_linewidth_percent_of_frequency": 2.6, "cubic_forces_at_classical_thermal_displacements_percent_of_harmonic": 16, "four_phonon_percent_of_heat_carrying_phonons_scattering": 15, "tunnelling_percent_of_conductivity": 19}, "ground_state": {"method": "r²SCAN", "program": "dft", "energy_above_hull_meV_per_atom": 91, "magnetic_order": "none"}, "notes_on_the_results": {"notes": ["The conductivity would be 19% higher without four-phonon scattering, and unchanged in the relaxation-time approximation.", "Our own correction for the longest sound waves, which phono3py's mesh samples poorly, gives 8% of the conductivity.", "The grains' walls are taken to scatter every phonon. The conductivity in grains includes 0.40 W/(m K) of tunnelling, which was calculated again with the walls' scattering added to the modes' widths. The values by axis within one grain include tunnelling.", "Tunnelling isn't calculated again for the mean values without four-phonon scattering and with one isotope of each element, but is held at 0.40 W/(m K).", "By the fitted force constants, the lowest optical mode at Γ is 42 cm⁻¹, with 90% of its kinetic energy on Ba (64% on Ba2 and 26% on Ba1); and the lowest mode of the waves that double the cell, at q = (0, 0, 1/2), is 32 cm⁻¹, with 96% of its kinetic energy on Ba (54% on Ba1 and 42% on Ba2). Under 40 cm⁻¹ the fit can be off by tens of cm⁻¹, and can hide a weak instability. A mode can be low because its atoms are heavy, so these shares needn't show which atom is held most loosely.", "A separate calculation of its harmonic spectrum, by frozen waves, found no imaginary mode at its own wavevectors.", "The remaining notes are on the crystal's structure and ground state.", "The crystal's relaxation moved far from the starting structure.", "The crystal lies 91 meV per atom above another structure of this formula, one from the Materials Project in space group Pnna."]}, "run_times": {"this_property": ["Drawing of randomly displaced supercells: 2 s on 4 vCPUs (AMD EPYC).", "r²SCAN single point, 82 runs: from 7 s (54 atoms, 2×2×2 k-mesh) to 1.7 min (90 atoms, 2×2×2 k-mesh) on 16 vCPUs, summing to 32 min.", "r²SCAN DFPT permittivity and Born charges with their ground state (18 atoms, 54 k-points, further k-points of its own for the field's response): 26 s on 16 vCPUs (Intel Xeon).", "phono3py and FourPhonon, phonon Boltzmann transport with three-phonon scattering and randomly sampled four-phonon processes, after a fit of force constants to given forces (18 atoms, 450 three-phonon q-points): 5.6 min on 16 vCPUs (AMD EPYC).", "Together these used 10 vCPU-hours."]}}